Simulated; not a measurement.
{"formula": "TiIrAs", "space_group": "F-43m", "property": "Pockels effect", "method": {"name": "r²SCAN perturbation theory for χ⁽²⁾, the Raman tensors, the Born charges and the vibrations at Γ, in a clamped cell at 0 K and at low optical frequency", "program": "The DFT code, with our own scripts for combining those by Veithen, Gonze and Ghosez's formula", "known_error": "In our tests on three crystals whose gaps in r²SCAN are under 1.5 eV, CdSe's r was 0.9 times the measured one, GaAs's 1.4 times, and CuCl's had the wrong sign."}, "notes": ["r is in Voigt's notation, with x, y and z along a, b and c. Symmetry gives the entries that aren't listed, and all change sign in the inverted crystal.", "Each largest value is over all polarisations of the light and directions of the field. The field's sense, which isn't given, is the one that makes r positive, and its parts' signs follow that.", "A field E changes the refractive index n by −n³rE/2.", "A direction in square brackets is a lattice vector's.", "The values leave out spin–orbit coupling.", "The remaining notes are on the crystal's structure and ground state.", "The gap in r²SCAN is typically 20 to 30% too narrow, by our tests.", "With spin–orbit coupling a gap in r²SCAN is usually too narrow, so it needn't be nearer the real one than the gap without."], "structure": {"cell": {"a": 5.901}, "sites": [["Ti", "4a", 0, 0, 0], ["Ir", "4c", 0.25, 0.25, 0.25], ["As", "4b", 0.5, 0.5, 0.5]], "relaxed_in": "r²SCAN", "starting_structure": "a calculated one from the Open Quantum Materials Database"}, "values": {"largest_r_pm_per_V": 1.55, "largest_n3r_pm_per_V": 108, "largest_n3r_over_the_permittivity_along_the_field_pm_per_V": 4.48, "of_the_largest_r": {"light_polarised": "along [111]", "field": "along [111]", "electrons_part_pm_per_V": 2.93, "ions_part_pm_per_V": -1.37, "clamped_permittivity_along_the_field": 24.2, "vibrations_that_give_most": [{"frequency_cm-1": 257, "part_pm_per_V": -0.79, "kinetic_energy": "85% on Ti and 11% on Ir"}, {"frequency_cm-1": 201, "part_pm_per_V": -0.58, "kinetic_energy": "72% on As and 28% on Ir"}]}, "r_pm_per_V": {"r41": 1.35}, "electrons_parts_pm_per_V": {"r41": 2.53}, "ions_parts_pm_per_V": {"r41": -1.19}, "refractive_index": 4.114}, "ground_state": {"method": "r²SCAN", "program": "dft", "energy_above_hull_meV_per_atom": 0, "magnetic_order": "none"}, "notes_on_the_results": {"notes": ["The electrons' response keeps r²SCAN's own gap, which is about 1.1 eV on its k-mesh, though a mesh can miss the band edges. The cell is clamped, as above its acoustic resonances, so the part that a piezoelectric strain adds is left out.", "The product n³r is largest for about the same light and field as r.", "The ratio of n³r to the clamped permittivity along the field is largest for about the same light and field as r."]}, "run_times": {"this_property": ["r²SCAN DFPT Raman tensors and χ⁽²⁾ with their ground state (3 atoms, 6×6×6 k-mesh, 9×9×9 k-mesh for the density and further k-points of its own for the field's response): 21 s on 16 vCPUs (Intel Xeon).", "r²SCAN DFPT Γ-point phonons, permittivity and Born charges with their ground state (3 atoms, 432 k-points, further k-points of its own for the field's response): 19 s on 4 vCPUs (AMD EPYC).", "Together these used 6.9 vCPU-minutes."]}}